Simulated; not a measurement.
{"formula": "Ca2MnIr3Ge4", "space_group": "P-4m2", "property": "magnetic moments under pressure", "method": {"name": "r²SCAN, from cells of slightly less and more volume with the shape and atoms relaxed, at 0 K", "program": "dft", "known_error": "In our tests of r²SCAN on three strongly magnetic metals, the net moment's fall with pressure was within 12% of the measured one in two of them, but three times too small in YFe₂, and in 29 crystals whose d ln m/d ln V was 1 or more, another meta-GGA found no magnetic order in half, and typically differed by a factor of two in the rest."}, "notes": ["The values leave out spin–orbit coupling.", "The remaining notes are on the crystal's structure and ground state.", "r²SCAN can give a metal moments that are too large, or that the real one lacks, and can choose the wrong order."], "caution": "The crystal's structure or ground state is in some doubt; see the notes after the results.", "values": {"log_moment_slope_with_log_volume": 0.74, "hydrostatic_bulk_modulus_GPa": 122}, "structure": {"cell": {"a": 4.148, "c": 10.54}, "sites": [["Ca", "2g", 0, 0.5, 0.2518], ["Mn", "1a", 0, 0, 0], ["Ir", "1b", 0.5, 0.5, 0], ["Ir", "2g", 0, 0.5, 0.6273], ["Ge", "1c", 0.5, 0.5, 0.5], ["Ge", "1d", 0, 0, 0.5], ["Ge", "2g", 0, 0.5, 0.8624]], "relaxed_in": "r²SCAN", "starting_structure": "a calculated one from the Alexandria database"}, "ground_state": {"method": "r²SCAN", "program": "dft", "energy_above_hull_meV_per_atom": 71, "magnetic_order": "antiferromagnetic"}, "notes_on_the_results": {"notes": ["With 2% less and more volume (steps of 0.02 in ln V), and the shape and atoms relaxed, in the same magnetic order, the pressure changes by +2.55 and −2.33 GPa, which is a bulk modulus of 122 GPa. Each 1% of volume changes a by 0.42% and c by 0.16%.", "The integral of the spin density's size, which is 0.46 μB per atom, changes by −1.51% when squeezed and by +1.43% when stretched, so d ln m/d ln V is 0.74.", "The remaining notes are on the crystal's structure and ground state.", "In its magnetic order, a distortion shifts atoms by up to 0.01 Å, which is averaged out in the structure that is given."]}, "run_times": {"this_property": ["r²SCAN relaxation in a fixed cell, 6 runs (20 atoms, 240 k-points, spin-polarised): from 68 s (3 steps) to 4.8 min (4 steps) on 16 vCPUs, summing to 19 min."]}}